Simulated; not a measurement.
{"formula": "Ca3NpPu2N6", "space_group": "C2/m", "property": "orbital make-up of the electronic states", "method": {"name": "r²SCAN, with Löwdin's projections of the states", "program": "our DFT code", "known_error": "In our tests on 61 crystals, our DFT code and VASP agreed within 0.05 eV on a centre and 1 point on a share nine times in ten, but another choice of orbitals often changes a share by 10 to 60% of itself, and typically moves a centre by 0.1 eV, or by 0.3 for an early metal's d and 0.7 for a metal's p."}, "notes": ["Our DFT code projects the states on free atoms' orbitals, made orthogonal by Löwdin's method, and our own script averages over energy, so counts and shares are approximate.", "A shell's centre is the mean energy of the middle 80% of its filled states, over all its element's atoms, and its marks are the means around their 10% and 90% points. Its count includes its share of the bonds, so a formally empty shell has one too.", "What a shell has below the lowest energy that is counted, as in the 2s bands of N, O and F, is left out, so its count can be short.", "Energies are from the Fermi level, and states are counted down to −12 eV. A shell may have gaps between its marks, so its centre is a mean and needn't be a level. Weight in a distant band can pull a mark far out, and the centre too.", "In reality the 5f states of Np and Pu are much changed by spin–orbit coupling and by correlation, which are left out, so their figures are only a rough guide.", "Densities of states are of both spins, and are converged to about 5%, except beside narrow peaks and in dips. Those at the Fermi level are averaged over about 0.1 eV, so beside a steep edge they take in its tail.", "The rest of the states lies in shells that aren't named, such as most elements' outer s, or in no orbital, as between the atoms. Most metals' empty p shells aren't projected on, so their neighbours' counts and shares take in part of that weight.", "The empty d shell of Ca is projected on for the shares, and not for the counts.", "The d shells of Ca, Np and Pu are wide enough to take in part of the neighbours' states, so their weight in the filled states and at the Fermi level can be too high.", "The remaining notes are on the crystal's structure and ground state.", "A partly filled 5f shell has several states in r²SCAN, and a calculation can end in one that is up to 0.1 eV per atom above the lowest, with another gap and another ranking of the magnetic orders. In our tests, r²SCAN's volumes for metals with moments on uranium, plutonium or americium ran from 6% too small to 15% too large.", "The ground state's moments on neptunium and plutonium are the spins alone, without the orbital moments that spin–orbit coupling brings. The real moments on neptunium and plutonium, and their order, may be quite different, and in many such metals they vanish.", "DFT can miss strong correlation in the 5f bands of neptunium and plutonium, so the real states at the Fermi level may be quite different.", "r²SCAN can give a metal moments that are too large, or that the real one lacks, and can choose the wrong order."], "caution": "The crystal's structure or ground state is in some doubt; see the notes after the results.", "structure": {"cell": {"a": 6.064, "b": 10.538, "c": 6.008, "beta": 108.94}, "sites": [["Ca", "2a", 0, 0, 0], ["Ca", "4g", 0, 0.333, 0], ["Np", "2d", 0, 0.5, 0.5], ["Pu", "4h", 0, 0.1669, 0.5], ["N", "4i", 0.2593, 0, 0.7173], ["N", "8j", 0.2387, 0.3359, 0.7196]], "relaxed_in": "r²SCAN", "starting_structure": "a calculated one from the Alexandria database"}, "values": {"filled_shells": {"Np 6d": {"electrons_per_atom": 1.8, "centre_eV": -3.46, "lower_mark_eV": -4.6, "upper_mark_eV": -1.9}, "Np 5f": {"electrons_per_atom": 3.7, "centre_eV": -1.55, "lower_mark_eV": -3.2, "upper_mark_eV": -0.4}, "Pu 6d": {"electrons_per_atom": 1.7, "centre_eV": -3.28, "lower_mark_eV": -4.5, "upper_mark_eV": -1.7}, "Pu 5f": {"electrons_per_atom": 5.0, "centre_eV": -1.43, "lower_mark_eV": -3.0, "upper_mark_eV": -0.5}, "N 2p": {"electrons_per_atom": 4.1, "centre_eV": -2.93, "lower_mark_eV": -4.2, "upper_mark_eV": -1.8}}, "states_at_the_fermi_level_per_eV_per_atom": 0.1, "mean_states_per_eV_per_atom_in_ranges_from_the_fermi_level": {"−1.5 to 0 eV": 0.61, "−0.3 to 0 eV": 0.33, "0 to 0.3 eV": 0.32, "0 to 1.5 eV": 0.69}, "shares_at_the_fermi_level_percent": {"Pu 5f": 67, "Np 5f": 11, "Ca 3d": 7, "Pu 6d": 5, "N 2p": 5, "Np 6d": 3, "the rest": 2}, "states_at_the_fermi_level_per_eV_per_atom_of_its_element": {"Ca 3d": 0.03, "Np 6d": 0.033, "Np 5f": 0.13, "Pu 6d": 0.034, "Pu 5f": 0.41, "N 2p": 0.009}}, "ground_state": {"method": "r²SCAN", "program": "our DFT code", "energy_above_hull_meV_per_atom": 0, "magnetic_order": "ferromagnetic", "kind_of_order_is_decided_in_this_method": false}, "notes_on_the_results": {"notes": ["Within 1.5 eV of the Fermi level the density of states, per eV and atom and averaged over about 0.1 eV, is highest (1.14) at −1.25 eV. It stays above half of that from −1.48 to −0.73 eV. Within 1.5 eV of the Fermi level it is lowest (0.10) at the Fermi level.", "The remaining notes are on the crystal's structure and ground state.", "The magnetic order is undecided, since the states that were compared may fill their orbitals differently.", "The ground state's bands, in r²SCAN, touch or overlap only slightly, and that functional can close a real gap.", "Spin–orbit coupling takes the ground state's density of states at the Fermi level from 0.10 to 0.50 per eV per atom."]}, "run_times": {"this_property": ["Our DFT code, r²SCAN single point with density of states, 2 runs (12 atoms, 294 k-points, 2,028-point k-mesh for the density of states, spin-polarised): 1.7 to 4.2 min each on 16 vCPUs.", "Of these, the runs added for the analysis of the shells (methods run: r²SCAN) used 68 vCPU-minutes.", "Of these, the runs added for the analysis of the Fermi level (methods run: r²SCAN) used 27 vCPU-minutes.", "A calculation may also rest on runs that weren't added for it."]}}